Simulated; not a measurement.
{"formula": "CuTe", "space_group": "Pmmn", "property": "relaxed structure and ground state", "method": {"name": "r²SCANh", "program": "dft", "in_general": "The crystal is relaxed with density functional theory in a plane-wave PAW code, using r²SCANh, a hybrid of r²SCAN with a tenth of exact exchange, with spin. DFT starts from a learned potential's guess (PET-MAD or PET-OMat) where that lies near the starting structure, and from the starting structure too where the guess goes far. A few collinear magnetic orders are tried wherever a moment survives, and the relaxation keeps the starting symmetry unless such an order lowers it. All this is at 0 K, for perfectly ordered crystals, without zero-point energy, spin–orbit coupling, a Hubbard U or long-range dispersion forces. Here r²SCAN relaxes each crystal first and searches its magnetic orders. r²SCANh then relaxes it again on a coarser k-mesh, and its energy is corrected to the usual mesh by the change that r²SCAN shows between the two. That leaves an error of about 2 meV per atom in an insulator, and up to 20 in a metal. Where both functionals give a crystal no moments and a gap of over 0.15 eV, and r²SCAN shows that the coarser mesh displaces its structure, that is corrected in the same way."}, "notes": ["r²SCANh began from r²SCAN's result, and ran on a coarser k-mesh. Its energy is corrected to the usual mesh by the change that r²SCAN shows between the two, which in a metal leaves it uncertain by 5 to 20 meV per atom."], "structure": {"origin_choice": 2, "cell": {"a": 3.205, "b": 4.042, "c": 7.331}, "sites": [["Cu", "2a", 0.25, 0.25, 0.0373], ["Te", "2b", 0.25, 0.75, 0.2594]], "relaxed_in": "r²SCANh", "starting_structure": "a measured one from the Crystallography Open Database", "before_relaxation": {"space_group": "Pmmn", "origin_choice": 2, "cell": {"a": 3.155, "b": 4.092, "c": 6.956}, "sites": [["Cu", "2a", 0.25, 0.25, 0.0473], ["Te", "2b", 0.25, 0.75, 0.2787]]}}, "values": {"volume_Å3_per_atom": 23.74, "density_g_per_cm3": 6.68, "formation_energy_eV_per_atom": -0.109, "band_gap_eV": 0.0, "magnetic_order": "none"}, "measured": ["Measured at an unlisted temperature: a = 3.155 Å, b = 4.092 Å and c = 6.956 Å (Pertlik, Mineralogy and Petrology 71, 149, 2001; COD 1526237). The relaxed volume is 5.8% larger. In the measured cell, the relaxed fractional coordinates put every atom within 0.14 Å of its measured place."], "notes_on_the_results": {"notes": ["Relaxed CuTe: space group Pmmn, 4 atoms in the primitive cell, 23.74 Å³ per atom, 6.68 g/cm³", "Neighbours: Cu has 4 Te (2 at 2.60 and 2 at 2.70 Å) and 6 Cu (4 at 2.64 and 2 at 3.21 Å). Te has 4 Cu (2 at 2.60 and 2 at 2.70 Å) and 2 Te at 3.21 Å.", "The strongest bonds, judged by their lengths, form layers, and the shortest contact between those is Te–Te at 4.37 Å.", "Formation energy: −0.109 eV per atom, from fcc Cu (space group Fm-3m) and trigonal Te (space group P3_121).", "Magnetism: no moments. No lower state with moments came from a search in r²SCAN, or from a start with high spins in r²SCANh.", "r²SCAN had relaxed the crystal to 24.15 Å³ per atom.", "Band gap (r²SCANh): none, so it is a metal."]}, "run_times": {"this_calculation": ["r²SCAN single point, 6 runs (4 atoms): from 4 s (336 k-points, light settings) to 15 s (336 k-points, spin-polarised, light settings) on 4 vCPUs, summing to 47 s.", "r²SCAN relaxation (4 atoms, 392 k-points, 7 steps): 12 s on 4 vCPUs (AMD EPYC).", "r²SCAN relaxation (4 atoms, 2,184 k-points, 6 steps): 12 s on 16 vCPUs (AMD EPYC).", "r²SCANh single point, 4 runs (4 atoms, 256 k-points): from 36 s to 3.0 min (spin-polarised) on 16 vCPUs (AMD EPYC), summing to 6.1 min.", "PBEsol+U single point (4 atoms, 24 k-points, spin-polarised): 4 s on 4 vCPUs (AMD EPYC).", "r²SCANh relaxation (4 atoms, 256 k-points, 8 steps): 4.5 min on 16 vCPUs (AMD EPYC).", "Together these used 2.9 vCPU-hours."]}}